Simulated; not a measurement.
{"formula": "Ba2AcPaAs4", "space_group": "P2/m", "property": "relaxed structure and formation energy", "method": {"name": "r²SCAN+rVV10", "program": "dft", "known_error": "On compounds of Pa to Cm in our tests, with or without rVV10, it missed over 50 measured formation enthalpies by 0.07 to 0.08 eV per atom and 147 volumes by 2.2% on average."}, "notes": ["A learned potential took the relaxation's first steps, and DFT finished it. No distortion of lower symmetry was looked for, except any that an order of spins or orbitals brings, so the crystal may be unstable against one.", "The values with spin–orbit coupling rest on a further run, with no atom moved. All the others leave it out. With Pa to Cm we haven't tested the coupling's effect on the formation energy against measurement, and it can differ much between functionals and between programs.", "The hull is built from a list of measured and predicted phases of these elements, in the same method. Most of those were relaxed by a learned potential and then loosely by DFT, which in a few left the potential's cell as it was.", "In our tests the cohesive energies of Th to Cm missed by up to 1 eV per atom.", "A label such as Ba1 counts that element's sites, in the structure's order.", "The formation energy is relative to bcc Ba, fcc Ac, tetragonal Pa and grey As.", "Our list of phases has no other structure of this formula, so none was compared.", "Few compounds of Pa have been made, so a missing competing phase is likelier than usual.", "Actinium and protactinium have no stable isotopes, so this crystal is radioactive.", "Its two gaps alone don't show whether spin–orbit coupling has inverted the bands."], "caution": "Some of these results are doubtful; see the notes after them.", "values": {"formation_energy_eV_per_atom": -1.459, "energy_above_hull_meV_per_atom": 18, "cohesive_energy_eV_per_atom": 4.88, "band_gap_eV": 0.35, "gap_is_direct": false, "least_direct_gap_eV": 0.51, "density_g_per_cm3": 6.66, "volume_Å3_per_atom": 32.17, "magnetic_order": "none", "formation_energy_with_spin_orbit_eV_per_atom": -1.47, "band_gap_with_spin_orbit_eV": 0.3, "least_direct_gap_with_spin_orbit_eV": 0.39, "dimensions_of_bonding": 3, "is_polar": false, "nearest_neighbours_Å": {"Pa–As": 2.86, "Ac–As": 3.14, "Ba–As": 3.25}, "neighbours": {"Ba1": "6 As (4 at 3.44 and 2 at 3.51 Å) [BaAs₆ octahedron, angles 80 to 100°]", "Ba2": "6 As (2 at 3.25 and 4 at 3.26 Å) [BaAs₆ octahedron, angles 79 to 101°]", "Ac": "6 As (4 at 3.14 and 2 at 3.15 Å) [AcAs₆ octahedron, angles 81 to 99°]", "Pa": "6 As (2 at 2.86 and 4 at 2.94 Å) [PaAs₆ octahedron, angles 82 to 98°]", "As1": "1 Pa at 2.86 Å, 2 Ac at 3.14 Å and 3 Ba (2 at 3.26 and 1 at 3.51 Å)", "As2": "2 Pa at 2.94 Å, 1 Ac at 3.15 Å and 3 Ba (1 at 3.25 and 2 at 3.44 Å)"}, "lowest_mixture_of_other_formulas": [{"formula": "Ba2PaAs3", "space_group": "C2/m", "share_of_atoms": 0.75, "formation_energy_eV_per_atom": -1.376, "structure_is_from": "Alexandria"}, {"formula": "AcAs", "space_group": "Fm-3m", "share_of_atoms": 0.25, "formation_energy_eV_per_atom": -1.778, "structure_is_by_analogy": true}], "energy_above_that_mixture_meV_per_atom": 18}, "structure": {"cell": {"a": 7.715, "b": 4.45, "c": 7.921, "beta": 108.87}, "sites": [["Ba", "1a", 0, 0, 0], ["Ba", "1e", 0.5, 0.5, 0], ["Ac", "1f", 0, 0.5, 0.5], ["Pa", "1g", 0.5, 0, 0.5], ["As", "2m", 0.2668, 0, 0.716], ["As", "2n", 0.2853, 0.5, 0.2923]], "relaxed_in": "r²SCAN+rVV10", "before_relaxation": {"source": "a calculated one from the Alexandria database", "space_group": "P2/m", "cell": {"a": 7.762, "b": 4.48, "c": 7.97, "beta": 108.92}, "sites": [["Ba", "1a", 0, 0, 0], ["Ba", "1e", 0.5, 0.5, 0], ["Ac", "1f", 0, 0.5, 0.5], ["Pa", "1g", 0.5, 0, 0.5], ["As", "2m", 0.2668, 0, 0.7139], ["As", "2n", 0.2868, 0.5, 0.2946]]}}, "notes_on_the_results": {"notes": ["With a gap as narrow as this crystal's, r²SCAN+rVV10 can put the wrong valley lowest, as it does in Ge.", "Through its 6 As, Ba1 shares edges with 6 Ba, 4 Ac and 2 Pa, and corners with 6 Pa. Through its 6 As, Ba2 shares edges with 6 Ba, 2 Ac and 4 Pa, and corners with 6 Ac. Through its 6 As, Ac shares edges with 6 Ba, 2 Ac and 4 Pa, and corners with 6 Ba. Through its 6 As, Pa shares edges with 6 Ba, 4 Ac and 2 Pa, and corners with 6 Ba.", "No moments survive from a start with parallel spins.", "The band gap is indirect, from the zone-boundary point k = (0.5, 0, −0.5) to Γ. The least direct gap lies at Γ. Here k is in the reciprocal axes of the conventional cell.", "In r²SCAN+rVV10, a gap as narrow as this crystal's is often half the real one, or less."]}, "run_times": {"relaxation_and_ground_state": ["The learned potential PET-MAD, first guess at the structure, which DFT may not use (8 atoms): 13 s on 4 vCPUs (AMD EPYC).", "r²SCAN+rVV10 single point, 3 runs (8 atoms): from 22 s (54 k-points) to 41 s (36 k-points, spin-polarised) on 4 vCPUs (AMD EPYC), summing to 94 s.", "r²SCAN+rVV10 single point (8 atoms, 192 k-points): 19 s on 16 vCPUs (Intel Xeon).", "r²SCAN+rVV10 relaxation (8 atoms, 80 k-points, 4 steps): 61 s on 16 vCPUs (Intel Xeon).", "r²SCAN+rVV10 single point with band energies (8 atoms, 100 k-points, bands at 162 k-points): 18 s on 16 vCPUs (Intel Xeon).", "r²SCAN+rVV10 single point with band energies (8 atoms, 100 k-points, bands at 21 k-points): 23 s on 4 vCPUs (AMD EPYC).", "r²SCAN+rVV10+SOC single point with band energies, 2 runs (8 atoms, 54 k-points): 38 s (bands at 10 k-points) and 3.6 min (with a search for the band edges over many further k-points) on 16 vCPUs.", "Together these used 1.7 vCPU-hours."]}}